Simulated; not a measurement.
{"material": "amorphous Lu₂O₃ on In₂AsP", "family": "amorphous insulators on silicon, germanium and other cubic channels", "design": {"channel": "In2AsP", "host": "Lu", "guest": null, "share": 0.3, "nitrogen": 0}, "what": "band alignment of amorphous Lu₂O₃ and In₂AsP(001), as the mean of 10 stacks", "method": "A stack is periodic, with two abrupt interfaces on In₂AsP(001), and has no native oxide, interlayer, hydrogen or fixed charge. Both of the channel's faces end in In. The insulator has just enough extra anions to take the electrons of the faces' cut bonds. The channel is an unstrained, ordered cell of eight atoms, and not a random alloy. The insulator was melted and quenched between the faces by the learned potential PET-MAD, with every mass set to 25 u, under restraints that keep the channel whole, its back bonds free of anions, the anions apart and the film unpolarised. Then r²SCAN relaxed it for up to about eight steps at one k-point, with the channel's inner planes held, and lined up the two sides by the potentials at their atoms. The insulator's edges are medians over 6 cells of the glass alone, which PET-MAD quenched and r²SCAN relaxed. They are from PBE0 with 1/ε∞ of exact exchange, in one snapshot of PET-MAD's zero-point and 300 K vibrations. The channel's edges are HSE06's at r²SCAN's lattice, with the valence edge raised as spin–orbit coupling raises r²SCAN's. The code is our DFT code, but for the channel's lattice and spin–orbit shift and the glass's ε∞, which are VASP's. The optical permittivity is from r²SCAN in VASP.", "check_against_measurements": {"summary": "This method failed its check, against internal photoemission from one group on 12 channels and photoemission from seven groups on silicon. Between channels, a change in the insulator's conduction edge over the channel's valence edge was 0.68 eV off (root mean square), where 0.5 was allowed and predicting no change gives 0.70. A change of insulator was 0.69 eV off for electrons, against 0.64, and 0.87 for holes, against 0.92. Without silica, both were about twice as far off as predicting no change. Against internal photoemission, the conduction edges of insulators other than silica lay 0.5 eV too low on silicon, on average, and 0.5 eV too high on germanium. Barriers for holes were 0.7 eV too high on average, and Al₂O₃'s and HfO₂'s on silicon 0.9 to 2.3 eV too high. Nine of the alloy channels weren't compared, SiGe among them. The channel's gap, which the barrier for electrons subtracts, is unchecked, as are the density, the permittivity and the bonds.", "properties": {}}, "caveats": ["The potential feels no long-range field, and it sets where the ions near the interface end up, and so the interface's dipole. Melting eight pairs again in r²SCAN moved their mean barriers by up to 0.7 eV, and the standard errors leave that out.", "A stack has a gap if r²SCAN gives it over 0.3 eV at its one k-point. The others are averaged in, and the mean is unsound if they are the majority.", "By our own rule, a cell is partly crystallised if its cations' strongest Bragg peak is over half a perfect crystal's. Glassy ones have 0.15 to 0.4 of it, and some lie between.", "The hybrid's gaps of these glasses can miss those of real films by about 2 eV either way. Silica's is 9.9 eV against a measured 8.9 (Afanas'ev and Stesmans, 2000)."], "percent_of_stacks_with_a_gap": 100.0, "channel_gap_ev": 0.743, "values": {"electron_barrier_ev": 2.565, "hole_barrier_ev": 2.186, "insulator_gap_ev": 5.494, "density_g_cm3": 9.266, "optical_permittivity": 3.665}, "standard_errors_of_sampling": {"electron_barrier_ev": 0.1, "hole_barrier_ev": 0.07, "insulator_gap_ev": 0.098, "density_g_cm3": 0.089, "optical_permittivity": 0.029}, "standard_deviation_between_stacks_ev": 0.187, "with_the_glass_edges_from": {"r2scan": {"electron_barrier_ev": 1.947, "hole_barrier_ev": 0.947}, "hse06": {"electron_barrier_ev": 2.238, "hole_barrier_ev": 1.822}, "dielectric_dependent_pbe0_at_rest": {"electron_barrier_ev": 2.649, "hole_barrier_ev": 2.353}}, "partly_crystallised_but_counted_with_the_rest": {"stacks": "0 of 10", "cells_of_the_glass": "2 of 6"}, "definitions": "The barrier for holes is the channel's valence edge less the insulator's, and that for electrons is the insulator's conduction edge less the channel's. By our own rule, the glass's valence edge passes over one filled level for every 20 anions, which in oxides usually puts it 0.2 to 0.7 eV under the highest, and with nitrogen can put it further. Its conduction edge passes over up to as many empty levels that are spread over fewer than ten atoms.", "run_times": ["r²SCAN and HSE06 on the channel's crystal in our DFT code (8 atoms): 118 s on 16 vCPUs (AMD EPYC).", "melt, quench and vibrations of the glass with PET-MAD, 6 runs (100 atoms): 776 to 1,995 s each on 4 vCPUs (AMD EPYC, Intel Xeon).", "r²SCAN relaxation of the glass in our DFT code, 6 runs (100 atoms): 135 to 831 s each on 16 vCPUs (AMD EPYC).", "levels of the glass in our DFT code, once with HSE06 and twice with dielectric-dependent PBE0, 6 runs (100 atoms): 531 to 915 s each on 16 vCPUs (AMD EPYC, Intel Xeon).", "melt and quench of the insulator on the channel with PET-MAD, 10 runs (245 atoms): 1,055 to 3,282 s each on 16 vCPUs (AMD EPYC, Intel Xeon).", "r²SCAN relaxation of the stack in our DFT code, 10 runs (245 atoms): 354 to 1,009 s each on 16 vCPUs (AMD EPYC, Intel Xeon)."]}